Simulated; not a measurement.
{"formula": "MnSn4Te5", "space_group": "I4", "property": "surface energy and band edges", "of": {"face": "(1 0 0)", "termination": "Te, with Sn at 0.15 Å beneath it as cut"}, "method": {"name": "r²SCAN+rVV10 on a slab, with HSE06 for the band edges that are marked so", "program": "dft", "known_error": "Magnets with a gap are untested, and on ten faces of other crystals ionisation energies were on average 0.8 eV too low in r²SCAN and 0.4 eV off in HSE06, and up to 1.7 and 1.1 too low."}, "notes": ["The slab was started in the crystal's magnetic order, and no other was tried at the face.", "The moments are sizes, for each element's outermost atoms, however deep those lie. Each is within a sphere whose radius is about 0.4 of its atom's shortest bond, so a change in that bond at the face changes the value by that alone.", "The cut breaks 9.7 Sn–Te (3.10 to 3.12 Å) and 3.2 Mn–Te (2.95 Å) bonds per nm², for the two new faces together.", "The slab's atoms weren't shaken in DFT, so any distortion that orders the orbitals at the face may have been missed. In our tests with a U on six faces whose ions have a choice of orbitals, shaking lowered two surface energies, by 12 and 23%.", "The slab is bare and stoichiometric. A learned potential (PET-OMat) chose its cut and starting positions, from which r²SCAN+rVV10 relaxed it, with its middle held. A reconstruction may have been missed.", "The values leave out spin–orbit coupling.", "The remaining notes are on the crystal's structure and ground state.", "r²SCAN+rVV10 can choose the wrong magnetic order, or give one to a crystal that really has none."], "caution": "The crystal's structure or ground state is in some doubt; see the notes after the results.", "values": {"surface_energy_J_per_m2": 0.43, "ionisation_energy_eV": 4.18, "electron_affinity_eV": 3.94, "ionisation_energy_hse06_eV": 4.22, "electron_affinity_hse06_eV": 3.8, "gap_at_face_eV": 0.24, "tensile_surface_stress_averaged_over_directions_N_per_m": 0.1, "outer_atoms_move_out_from_slab_middle_A": {"Te": -0.17}, "moment_within_spheres_of_topmost_atoms_μB": {"Mn": 4.41}, "their_moment_within_spheres_in_the_crystal_μB": {"Mn": 4.47}}, "structure": {"cell": {"a": 9.836, "c": 6.28}, "sites": [["Mn", "2a", 0, 0, 0], ["Sn", "8c", 0.0987, 0.299, 0.5208], ["Te", "2a", 0, 0, 0.5327], ["Te", "8c", 0.0948, 0.2834, 0.0279]], "relaxed_in": "r²SCAN+rVV10", "starting_structure": "a calculated one from the Alexandria database", "slab": {"atoms": 100, "thickness_A": 24.6, "surface_cell": {"a": 11.67, "b": 11.67, "gamma": 114.9}}}, "ground_state": {"method": "r²SCAN+rVV10", "program": "dft", "energy_above_hull_meV_per_atom": 30, "magnetic_order": "antiferromagnetic"}, "notes_on_the_results": {"notes": ["Another cut of this face gives 0.39 J/m², as the mean of its two sides.", "The remaining notes are on the crystal's structure and ground state.", "The ground state's band edges weren't searched for again with spin–orbit coupling, so its gap with that may be too wide.", "Calculated moments can open a gap as narrow as this crystal's in one that is really a metal, as r²SCAN's do in TaSe₂, though a real gap may also be wider."]}, "run_times": {"this_property": ["The learned potential PET-OMat, first guess at the structure, which DFT may not use (20 atoms): 7 s on 4 vCPUs (AMD EPYC).", "The learned potential PET-OMat, screening and relaxations of candidate slabs, 5 runs: from 38 s (at most 96 atoms, 1 face) to 4.5 min (at most 96 atoms, 12 faces) on 16 vCPUs, summing to 10 min.", "r²SCAN+rVV10 single point, 32 runs (spin-polarised): from 36 s (20 atoms, 4×4×4 k-mesh) to 14 min (100 atoms, 9 k-points, cell with vacuum) on 16 vCPUs (Intel Xeon), summing to 2.4 h.", "r²SCAN+rVV10 single point, 2 runs (120 atoms, spin-polarised, cell with vacuum): 18 min (6 k-points) and 88 min (20 k-points) on 32 vCPUs (Intel Xeon).", "r²SCAN+rVV10 relaxation in a fixed cell, 12 runs (spin-polarised, cell with vacuum): from 87 s (40 atoms, 6 k-points, 5 steps) to 10 min (100 atoms, 4 k-points, 5 steps) on 16 vCPUs (Intel Xeon), summing to 51 min.", "r²SCAN+rVV10 single point with band energies, 8 runs (spin-polarised): from 14 s (20 atoms, 18 k-points, bands at 1 k-point) to 33 min (120 atoms, 6 k-points, bands at 14 k-points, cell with vacuum) on 16 vCPUs (Intel Xeon), summing to 2.0 h.", "HSE06 single point with band energies (20 atoms, 18 k-points, bands at 12 k-points, spin-polarised): 2.1 min on 32 vCPUs (Intel Xeon).", "PBEsol+U single point (20 atoms, 6 k-points, spin-polarised): 20 s on 4 vCPUs (AMD EPYC).", "HSE06 single point (20 atoms, 18 k-points, spin-polarised): 8.7 min on 32 vCPUs (AMD EPYC).", "HSE06 single point with band energies, 2 runs (20 atoms, 18 k-points, spin-polarised): 5.0 min (bands at 14 k-points) and 5.0 min (bands at 15 k-points) on 32 vCPUs (AMD EPYC).", "HSE06 single point, 5 runs (spin-polarised, cell with vacuum): from 14 min to 25 min (both of those: 60 atoms, 4 k-points) on 16 vCPUs (Intel Xeon), summing to 95 min.", "Together these used 180 vCPU-hours.", "These runs were for 9 cuts of its faces together."]}}